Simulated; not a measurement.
{"formula": "TaNb2C2", "space_group": "Immm", "property": "orbital make-up of the electronic states", "method": {"name": "r²SCAN, with Löwdin's projections of the states", "program": "our DFT code", "known_error": "In our tests on 61 crystals, our DFT code and VASP agreed within 0.05 eV on a centre and 1 point on a share nine times in ten, but another choice of orbitals often changes a share by 10 to 60% of itself, and typically moves a centre by 0.1 eV, or by 0.3 for an early metal's d and 0.7 for a metal's p."}, "notes": ["Our DFT code projects the states on free atoms' orbitals, made orthogonal by Löwdin's method, and our own script averages over energy, so counts and shares are approximate.", "A shell's centre is the mean energy of the middle 80% of its filled states, over all its element's atoms, and its marks are the means around their 10% and 90% points. Its count includes its share of the bonds, so a formally empty shell has one too.", "Energies are from the Fermi level, and states are counted down to −17 eV. A shell may have gaps between its marks, so its centre is a mean and needn't be a level. Weight in a distant band can pull a mark far out, and the centre too.", "Densities of states are of both spins, and are converged to about 5%, except beside narrow peaks and in dips. Those at the Fermi level are averaged over about 0.1 eV, so beside a steep edge they take in its tail.", "The rest of the states lies in shells that aren't named, such as most elements' outer s, or in no orbital, as between the atoms. Most metals' empty p shells aren't projected on, so their neighbours' counts and shares take in part of that weight.", "These states are calculated without spin–orbit coupling, which would split Ta 5d."], "structure": {"cell": {"a": 3.106, "b": 4.499, "c": 9.339}, "sites": [["Ta", "2a", 0, 0, 0], ["Nb", "4i", 0, 0, 0.3243], ["C", "4j", 0.5, 0, 0.1662]], "relaxed_in": "r²SCAN", "starting_structure": "a calculated one from the Alexandria database"}, "values": {"filled_shells": {"Ta 5d": {"electrons_per_atom": 3.8, "centre_eV": -3.18, "lower_mark_eV": null, "upper_mark_eV": -0.6}, "Nb 4d": {"electrons_per_atom": 4.0, "centre_eV": -3.26, "lower_mark_eV": null, "upper_mark_eV": -0.6}, "C 2p": {"electrons_per_atom": 3.2, "centre_eV": -4.48, "lower_mark_eV": -6.2, "upper_mark_eV": -2.5}}, "states_at_the_fermi_level_per_eV_per_atom": 0.34, "mean_states_per_eV_per_atom_in_ranges_from_the_fermi_level": {"−1.5 to 0 eV": 0.46, "−0.3 to 0 eV": 0.39, "0 to 0.3 eV": 0.32, "0 to 1.5 eV": 0.35}, "shares_at_the_fermi_level_percent": {"Nb 4d": 59, "Ta 5d": 27, "C 2p": 10, "the rest": 4}, "states_at_the_fermi_level_per_eV_per_atom_of_its_element": {"Ta 5d": 0.47, "Nb 4d": 0.5, "C 2p": 0.082}}, "ground_state": {"method": "r²SCAN", "program": "our DFT code", "energy_above_hull_meV_per_atom": 42, "magnetic_order": "none"}, "notes_on_the_results": {"notes": ["Part of Ta 5d lies far down, among the s bands, which pull its lower mark down to −8.5 eV, so that isn't given as a value.", "Part of Nb 4d lies far down, among the s bands, which pull its lower mark down to −8.3 eV, so that isn't given as a value.", "Within 1.5 eV of the Fermi level the density of states, per eV and atom and averaged over about 0.1 eV, is highest (0.64) at −0.60 eV. It stays above half of that from −2.78 to +0.18 eV, which reaches beyond those 1.5 eV. Within 1.5 eV of the Fermi level it is lowest (0.31) at +0.30 eV."]}, "run_times": {"this_property": ["Our DFT code, r²SCAN single point with density of states (5 atoms, 12×12×12 k-mesh, 22×22×22 k-mesh for the density of states): 17 s on 16 vCPUs (AMD EPYC)."]}}